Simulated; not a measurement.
{"series": "A free film of cubic (Fm-3m) ZrO2 with (111) faces, at its crystal's own lattice, bare", "what_changes": "the thickness", "about": "These values are gathered from the members' own records, and the series may have further members that aren't given here. A pair of members is compared in the methods that have both. The methods disagree on it if two put it in opposite orders, each by more than any stated margin, and it's otherwise too close to tell if one is within that margin. Signs are counted likewise. A percentage is null where the mean size is within the margin. Agreement between methods doesn't show that they're right.", "quantities": [{"quantity": "the mean surface energy of its two faces, in J/m²", "methods_and_checks": ["Single points, in VASP unless another code is named, on r²SCAN+rVV10 structures that the learned potential PET-MAD searched, at 0 K with static nuclei. One-shot HSE06 is HSE06's energy and levels on r²SCAN+rVV10's orbitals, without self-consistency. r²SCAN+rVV10's bare surface energies, as means over Wulff shapes, against 17 measured on oxides, nearly all by calorimetry on powders: 28% off on average (our mark is 25%), and 7 are too large in size; the changes between them are 79% off (mark 50%), and 37 of 49 go the right way. This missed our marks. The measurements disagree too: monoclinic ZrO2 has 3.45 J/m² by its heat of solution (Radha et al., 2009), and 1.93 by that of adsorbing water (Drazin and Castro, 2015). r²SCAN+rVV10's shifts of the outer atoms, against 18 from diffraction on TiO2, Al2O3, MgO and ZnO: 64% off on average (our mark is 40%), and 12 are too large in size; 16 of 18 have the right sign. This missed our marks. A search with twice the effort, from another seed, found a lower form, by over 0.02 J/m², in 0 of 40 bare films that keep their phase. The largest gain was 0.00 J/m², or 0% of their mean surface energy. The records give the forms so found, but a film with no such start may have missed as much."], "members": [{"member": "2 layers", "note": "It keeps its phase only while its symmetry is held.", "r²SCAN+rVV10": 1.229, "r²SCAN": 1.006, "PBEsol": 0.99, "LDA": 1.231, "one-shot HSE06": 0.937, "HSE06": 0.939}, {"member": "3 layers", "note": "It keeps its phase only while its symmetry is held.", "r²SCAN+rVV10": 1.275, "r²SCAN": 1.043, "PBEsol": 1.03, "LDA": 1.277, "one-shot HSE06": 0.976, "HSE06": 0.977}, {"member": "4 layers", "note": "It keeps its phase only while its symmetry is held.", "r²SCAN+rVV10": 1.27, "r²SCAN": 1.035, "PBEsol": 1.022, "LDA": 1.268, "one-shot HSE06": 0.967, "HSE06": 0.969}, {"member": "5 layers", "note": "It keeps its phase only while its symmetry is held.", "r²SCAN+rVV10": 1.273, "r²SCAN": 1.038, "PBEsol": 1.021, "LDA": 1.263, "one-shot HSE06": 0.966}, {"member": "8 layers", "note": "It keeps its phase only while its symmetry is held.", "r²SCAN+rVV10": 1.271, "r²SCAN": 1.034, "PBEsol": 1.019, "LDA": 1.264, "one-shot HSE06": 0.959}], "agreement": {"margin": 0.02, "all methods": {"on_each_member's_sign": {"agree": 5, "disagree": 0}, "on_each_pair's_order": {"agree": 4, "disagree": 0, "too_close_to_tell": 6}}, "r²SCAN against r²SCAN+rVV10": {"on_each_member's_sign": {"agree": 5, "disagree": 0}, "on_each_pair's_order": {"agree": 4, "disagree": 0, "too_close_to_tell": 6}, "mean_difference": -0.232, "mean_absolute_difference_as_percent_of_the_mean_size": 18.4, "mean_absolute_difference_in_changes_between_members_as_percent_of_their_mean_size": null}, "PBEsol against r²SCAN+rVV10": {"on_each_member's_sign": {"agree": 5, "disagree": 0}, "on_each_pair's_order": {"agree": 4, "disagree": 0, "too_close_to_tell": 6}, "mean_difference": -0.247, "mean_absolute_difference_as_percent_of_the_mean_size": 19.6, "mean_absolute_difference_in_changes_between_members_as_percent_of_their_mean_size": null}, "LDA against r²SCAN+rVV10": {"on_each_member's_sign": {"agree": 5, "disagree": 0}, "on_each_pair's_order": {"agree": 4, "disagree": 0, "too_close_to_tell": 6}, "mean_difference": -0.003, "mean_absolute_difference_as_percent_of_the_mean_size": 0.4, "mean_absolute_difference_in_changes_between_members_as_percent_of_their_mean_size": null}, "one-shot HSE06 against r²SCAN+rVV10": {"on_each_member's_sign": {"agree": 5, "disagree": 0}, "on_each_pair's_order": {"agree": 4, "disagree": 0, "too_close_to_tell": 6}, "mean_difference": -0.303, "mean_absolute_difference_as_percent_of_the_mean_size": 23.9, "mean_absolute_difference_in_changes_between_members_as_percent_of_their_mean_size": null}, "HSE06 against r²SCAN+rVV10": {"on_each_member's_sign": {"agree": 3, "disagree": 0}, "on_each_pair's_order": {"agree": 2, "disagree": 0, "too_close_to_tell": 1}, "mean_difference": -0.296, "mean_absolute_difference_as_percent_of_the_mean_size": 23.6, "mean_absolute_difference_in_changes_between_members_as_percent_of_their_mean_size": 23.9}}}, {"quantity": "the film's energy over the compound's usual crystal, in meV per cation", "methods_and_checks": ["Single points, in VASP unless another code is named, on r²SCAN+rVV10 structures that the learned potential PET-MAD searched, at 0 K with static nuclei. One-shot HSE06 is HSE06's energy and levels on r²SCAN+rVV10's orbitals, without self-consistency. r²SCAN+rVV10's bare surface energies, as means over Wulff shapes, against 17 measured on oxides, nearly all by calorimetry on powders: 28% off on average (our mark is 25%), and 7 are too large in size; the changes between them are 79% off (mark 50%), and 37 of 49 go the right way. This missed our marks. The measurements disagree too: monoclinic ZrO2 has 3.45 J/m² by its heat of solution (Radha et al., 2009), and 1.93 by that of adsorbing water (Drazin and Castro, 2015). r²SCAN+rVV10's shifts of the outer atoms, against 18 from diffraction on TiO2, Al2O3, MgO and ZnO: 64% off on average (our mark is 40%), and 12 are too large in size; 16 of 18 have the right sign. This missed our marks. A search with twice the effort, from another seed, found a lower form, by over 0.02 J/m², in 0 of 40 bare films that keep their phase. The largest gain was 0.00 J/m², or 0% of their mean surface energy. The records give the forms so found, but a film with no such start may have missed as much."], "members": [{"member": "2 layers", "note": "It keeps its phase only while its symmetry is held.", "r²SCAN+rVV10": 995.2, "r²SCAN": 869.4, "PBEsol": 833.6, "LDA": 953.2, "one-shot HSE06": 828.1, "HSE06": 824.9}, {"member": "3 layers", "note": "It keeps its phase only while its symmetry is held.", "r²SCAN+rVV10": 730.7, "r²SCAN": 652.4, "PBEsol": 622.2, "LDA": 688.8, "one-shot HSE06": 628.0, "HSE06": 624.1}, {"member": "4 layers", "note": "It keeps its phase only while its symmetry is held.", "r²SCAN+rVV10": 581.0, "r²SCAN": 528.5, "PBEsol": 499.5, "LDA": 537.0, "one-shot HSE06": 511.7, "HSE06": 507.7}, {"member": "5 layers", "note": "It keeps its phase only while its symmetry is held.", "r²SCAN+rVV10": 493.2, "r²SCAN": 457.0, "PBEsol": 428.0, "LDA": 447.2, "one-shot HSE06": 444.0}, {"member": "8 layers", "note": "It keeps its phase only while its symmetry is held.", "r²SCAN+rVV10": 359.8, "r²SCAN": 347.9, "PBEsol": 321.0, "LDA": 315.3, "one-shot HSE06": 341.6}], "agreement": {"margin": 3.0, "all methods": {"on_each_member's_sign": {"agree": 5, "disagree": 0}, "on_each_pair's_order": {"agree": 10, "disagree": 0}}, "r²SCAN against r²SCAN+rVV10": {"on_each_member's_sign": {"agree": 5, "disagree": 0}, "on_each_pair's_order": {"agree": 10, "disagree": 0}, "mean_difference": -60.9, "mean_absolute_difference_as_percent_of_the_mean_size": 9.6, "mean_absolute_difference_in_changes_between_members_as_percent_of_their_mean_size": 17.9}, "PBEsol against r²SCAN+rVV10": {"on_each_member's_sign": {"agree": 5, "disagree": 0}, "on_each_pair's_order": {"agree": 10, "disagree": 0}, "mean_difference": -91.1, "mean_absolute_difference_as_percent_of_the_mean_size": 14.4, "mean_absolute_difference_in_changes_between_members_as_percent_of_their_mean_size": 19.2}, "LDA against r²SCAN+rVV10": {"on_each_member's_sign": {"agree": 5, "disagree": 0}, "on_each_pair's_order": {"agree": 10, "disagree": 0}, "mean_difference": -43.7, "mean_absolute_difference_as_percent_of_the_mean_size": 6.9, "mean_absolute_difference_in_changes_between_members_as_percent_of_their_mean_size": 0.7}, "one-shot HSE06 against r²SCAN+rVV10": {"on_each_member's_sign": {"agree": 5, "disagree": 0}, "on_each_pair's_order": {"agree": 10, "disagree": 0}, "mean_difference": -81.3, "mean_absolute_difference_as_percent_of_the_mean_size": 12.9, "mean_absolute_difference_in_changes_between_members_as_percent_of_their_mean_size": 23.3}, "HSE06 against r²SCAN+rVV10": {"on_each_member's_sign": {"agree": 3, "disagree": 0}, "on_each_pair's_order": {"agree": 3, "disagree": 0}, "mean_difference": -117.0, "mean_absolute_difference_as_percent_of_the_mean_size": 15.2, "mean_absolute_difference_in_changes_between_members_as_percent_of_their_mean_size": 23.4}}}, {"quantity": "the film's gap, in eV", "methods_and_checks": ["Single points, in VASP unless another code is named, on r²SCAN+rVV10 structures that the learned potential PET-MAD searched, at 0 K with static nuclei. One-shot HSE06 is HSE06's energy and levels on r²SCAN+rVV10's orbitals, without self-consistency. The crystals' ionisation energies in HSE06, one-shot or self-consistent, against 9 from photoemission on oxides and GaN: 7% off on average (our mark is 10%), and 3 are too large in size; the changes between them are 71% off (mark 50%), and 24 of 27 go the right way. This missed our marks. A search with twice the effort, from another seed, found a lower form, by over 0.02 J/m², in 0 of 40 bare films that keep their phase. The largest gain was 0.00 J/m², or 0% of their mean surface energy. The records give the forms so found, but a film with no such start may have missed as much. One-shot gaps are wider than self-consistent ones by 10% in TiO2, 32% in CeO2, and within 5% of them in our other compounds that had both."], "members": [{"member": "2 layers", "note": "It keeps its phase only while its symmetry is held.", "r²SCAN+rVV10": 4.46, "one-shot HSE06": 5.67, "HSE06": 5.57}, {"member": "3 layers", "note": "It keeps its phase only while its symmetry is held.", "r²SCAN+rVV10": 4.16, "one-shot HSE06": 5.37, "HSE06": 5.26}, {"member": "4 layers", "note": "It keeps its phase only while its symmetry is held.", "r²SCAN+rVV10": 4.11, "one-shot HSE06": 5.31, "HSE06": 5.21}, {"member": "5 layers", "note": "It keeps its phase only while its symmetry is held.", "r²SCAN+rVV10": 4.04, "one-shot HSE06": 5.25}, {"member": "8 layers", "note": "It keeps its phase only while its symmetry is held.", "r²SCAN+rVV10": 3.97, "one-shot HSE06": 5.16}], "agreement": {"margin": 0.05, "all methods": {"on_each_member's_sign": {"agree": 5, "disagree": 0}, "on_each_pair's_order": {"agree": 9, "disagree": 0, "too_close_to_tell": 1}}, "one-shot HSE06 against r²SCAN+rVV10": {"on_each_member's_sign": {"agree": 5, "disagree": 0}, "on_each_pair's_order": {"agree": 9, "disagree": 0, "too_close_to_tell": 1}, "mean_difference": 1.2, "mean_absolute_difference_as_percent_of_the_mean_size": 29.0, "mean_absolute_difference_in_changes_between_members_as_percent_of_their_mean_size": 4.5}, "HSE06 against r²SCAN+rVV10": {"on_each_member's_sign": {"agree": 3, "disagree": 0}, "on_each_pair's_order": {"agree": 2, "disagree": 0, "too_close_to_tell": 1}, "mean_difference": 1.1, "mean_absolute_difference_as_percent_of_the_mean_size": 26.0, "mean_absolute_difference_in_changes_between_members_as_percent_of_their_mean_size": 2.9}}}, {"quantity": "the crystal's ionisation energy through the film's faces, as their mean, in eV", "methods_and_checks": ["Single points, in VASP unless another code is named, on r²SCAN+rVV10 structures that the learned potential PET-MAD searched, at 0 K with static nuclei. One-shot HSE06 is HSE06's energy and levels on r²SCAN+rVV10's orbitals, without self-consistency. The crystals' ionisation energies in HSE06, one-shot or self-consistent, against 9 from photoemission on oxides and GaN: 7% off on average (our mark is 10%), and 3 are too large in size; the changes between them are 71% off (mark 50%), and 24 of 27 go the right way. This missed our marks. A search with twice the effort, from another seed, found a lower form, by over 0.02 J/m², in 0 of 40 bare films that keep their phase. The largest gain was 0.00 J/m², or 0% of their mean surface energy. The records give the forms so found, but a film with no such start may have missed as much. One-shot gaps are wider than self-consistent ones by 10% in TiO2, 32% in CeO2, and within 5% of them in our other compounds that had both."], "members": [{"member": "2 layers", "note": "It keeps its phase only while its symmetry is held.", "r²SCAN+rVV10": 7.02, "one-shot HSE06": 7.72, "HSE06": 7.71}, {"member": "3 layers", "note": "It keeps its phase only while its symmetry is held.", "r²SCAN+rVV10": 7.14, "one-shot HSE06": 7.84, "HSE06": 7.8}, {"member": "4 layers", "note": "It keeps its phase only while its symmetry is held.", "r²SCAN+rVV10": 7.16, "one-shot HSE06": 7.86, "HSE06": 7.82}, {"member": "5 layers", "note": "It keeps its phase only while its symmetry is held.", "r²SCAN+rVV10": 7.19, "one-shot HSE06": 7.88}, {"member": "8 layers", "note": "It keeps its phase only while its symmetry is held.", "r²SCAN+rVV10": 7.18, "one-shot HSE06": 7.87}], "agreement": {"margin": 0.05, "all methods": {"on_each_member's_sign": {"agree": 5, "disagree": 0}, "on_each_pair's_order": {"agree": 4, "disagree": 0, "too_close_to_tell": 6}}, "one-shot HSE06 against r²SCAN+rVV10": {"on_each_member's_sign": {"agree": 5, "disagree": 0}, "on_each_pair's_order": {"agree": 4, "disagree": 0, "too_close_to_tell": 6}, "mean_difference": 0.696, "mean_absolute_difference_as_percent_of_the_mean_size": 9.8, "mean_absolute_difference_in_changes_between_members_as_percent_of_their_mean_size": 7.9}, "HSE06 against r²SCAN+rVV10": {"on_each_member's_sign": {"agree": 3, "disagree": 0}, "on_each_pair's_order": {"agree": 2, "disagree": 0, "too_close_to_tell": 1}, "mean_difference": 0.67, "mean_absolute_difference_as_percent_of_the_mean_size": 9.4, "mean_absolute_difference_in_changes_between_members_as_percent_of_their_mean_size": 21.4}}}, {"quantity": "the mean surface stress, in N/m", "methods_and_checks": ["Single points, in VASP unless another code is named, on r²SCAN+rVV10 structures that the learned potential PET-MAD searched, at 0 K with static nuclei. One-shot HSE06 is HSE06's energy and levels on r²SCAN+rVV10's orbitals, without self-consistency. It hasn't been checked against measurements. A search with twice the effort, from another seed, found a lower form, by over 0.02 J/m², in 0 of 40 bare films that keep their phase. The largest gain was 0.00 J/m², or 0% of their mean surface energy. The records give the forms so found, but a film with no such start may have missed as much."], "members": [{"member": "2 layers", "note": "It keeps its phase only while its symmetry is held.", "r²SCAN+rVV10": 5.2}, {"member": "3 layers", "note": "It keeps its phase only while its symmetry is held.", "r²SCAN+rVV10": 5.64}, {"member": "4 layers", "note": "It keeps its phase only while its symmetry is held.", "r²SCAN+rVV10": 5.56}, {"member": "5 layers", "note": "It keeps its phase only while its symmetry is held.", "r²SCAN+rVV10": 5.4}, {"member": "8 layers", "note": "It keeps its phase only while its symmetry is held.", "r²SCAN+rVV10": 5.49}]}]}